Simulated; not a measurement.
{"formula": "Ba3BiSb", "space_group": "P2_1/c", "property": "Mössbauer parameters", "of": {"nucleus": "121Sb"}, "method": {"name": "r²SCAN+rVV10", "program": "dft", "known_error": "In our tests its isomer shifts missed 16 measured ones by 0.5 mm/s on average, and its quadrupole couplings missed 83 measured ones of various elements, three of them Sb's, by 10% in the median."}, "notes": ["The parameters are for atoms at rest. Velocities are for the γ ray of 37.13 keV. The coupling is eQVzz, for the ground level's tabulated quadrupole moment Q of −543 mb (Stone, IAEA, INDC(NDS)-0833, 2021).", "The isomer shift is against InSb, from the density at the nucleus by a straight line that is fitted to the measured shifts of 16 sites. In our tests that line put InSb itself at +0.47 mm/s, and not at zero. How well it ranks similar crystals hasn't been tested.", "Spin–orbit coupling is left out, which can move the gradients at and beside Bi and Sb. In our tests it moved some heavy elements' by next to nothing, and Bi's in Bi₂Se₃ by over half.", "The remaining notes are on the crystal's structure and ground state.", "Without spin–orbit coupling, a narrow gap in r²SCAN+rVV10 of a compound of Sb, Te, Hg or Tl can be too wide as well as too narrow.", "With spin–orbit coupling a gap in r²SCAN+rVV10 is usually too narrow, so it needn't be nearer the real one than the gap without."], "structure": {"cell": {"a": 10.126, "b": 9.435, "c": 9.603, "beta": 100.3}, "sites": [["Ba", "4e", 0.0599, 0.011, 0.2216], ["Ba", "4e", 0.2756, 0.111, 0.5883], ["Ba", "4e", 0.3785, 0.7049, 0.4787], ["Bi", "4e", 0.4115, 0.0659, 0.2639], ["Sb", "4e", 0.065, 0.7135, 0.0196]], "relaxed_in": "r²SCAN+rVV10", "starting_structure": "a calculated one from the Alexandria database"}, "values": {"sites": {"Sb": {"isomer_shift_mm_per_s": 0.98, "quadrupole_coupling_mm_per_s": -3.08, "Vzz_1e21_V_per_m2": 7.03, "asymmetry": 0.36, "Vzz_axis": "at 63° to its shortest bond (to Ba)"}}}, "ground_state": {"method": "r²SCAN+rVV10", "program": "dft", "energy_above_hull_meV_per_atom": 36, "magnetic_order": "none"}, "notes_on_the_results": {"notes": ["By Löwdin's projections, Sb's valence shell holds 1.53 s and 3.99 p electrons, of which the p orbital along the axis of Vzz holds 1.32 electrons, and the two across it 1.34 each on average. These counts move charge from anions to cations, so they compare only between sites with like neighbours, and to about 0.03 electron. In our tests an imbalance of under 0.2 electron followed the gradient poorly. In a few test crystals an s electron was worth about −19 mm/s of shift, and a p electron +1."]}, "run_times": {"this_property": ["r²SCAN+rVV10 single point with electric field gradients (20 atoms, 54 k-points): 22 s on 16 vCPUs (AMD EPYC).", "r²SCAN+rVV10 single point (20 atoms, 54 k-points): 39 s on 16 vCPUs (AMD EPYC).", "Together these used 16 vCPU-minutes."]}}